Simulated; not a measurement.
{"formula": "BaTe4O9", "space_group": "C2/c", "property": "the electronic and static permittivities, Born charges and optical vibrations at Γ", "method": {"name": "the dielectric response, starting from the crystal as relaxed in revPBE", "program": "our DFT code", "run_in": "revPBE", "as_run": ["Our DFT code calculated the response to a field and the vibrations at Γ by perturbation theory in revPBE, for the relaxed crystal."], "by_quantity": ["birefringence: revPBE, of the electrons alone, at long wavelengths; in size", "refractive index: revPBE, of the electrons alone, at long wavelengths"], "in_general": "Perturbation theory gives the electronic permittivity and, except in most magnets, the Born charges. Where it can't take the ground state's functional, another stands in. Harmonic vibrations give the ions' part. Against measurements, r²SCAN's electronic permittivity was typically 5% off (HSE06's 2%), at worst 31% high or 66% low, and the top frequency 3%. Across 120 crystals, r²SCAN's static permittivity was typically 4% off below 20, and 21% above. Our DFT code gives the electrons' response and force constants. A repeat uses VASP. Our own scripts take slopes where runs give only forces or Berry phases, impose symmetry and sum rules, find the modes, and apply Gonze and Lee's formulas."}, "notes": ["Our DFT code calculated the response to a field and the vibrations at Γ by perturbation theory in revPBE, for the relaxed crystal."], "caution": "Some of these results are doubtful; see the notes after them.", "structure": {"cell": {"a": 20.91, "b": 4.711, "c": 23.755, "beta": 112.15}, "sites": [["Ba", "8f", 0.2064, 0.214, 0.1572], ["Te", "8f", 0.05, 0.3242, 0.6574], ["Te", "8f", 0.0802, 0.3745, 0.5065], ["Te", "8f", 0.1224, 0.1655, 0.2842], ["Te", "8f", 0.1951, 0.0366, 0.4519], ["O", "8f", 0.0038, 0.5233, 0.0568], ["O", "8f", 0.0681, 0.2893, 0.1839], ["O", "8f", 0.0996, 0.2128, 0.7492], ["O", "8f", 0.1164, 0.2854, 0.4359], ["O", "8f", 0.1288, 0.2676, 0.6397], ["O", "8f", 0.1302, 0.2951, 0.0332], ["O", "8f", 0.172, 0.0549, 0.8634], ["O", "8f", 0.207, 0.2265, 0.2763], ["O", "8f", 0.2389, 0.1846, 0.5502]], "relaxed_in": "revPBE", "starting_structure": "a measured one from the Crystallography Open Database"}, "values": {"electronic_permittivity": 4.05, "static_permittivity": 19.5, "refractive_index": 2.013, "birefringence": 0.25, "lowest_optical_vibration_at_Γ_in_cm⁻¹": 19, "highest_vibration_at_Γ_without_the_longitudinal_shift_in_cm⁻¹": 746, "highest_vibration_at_Γ_with_the_longitudinal_shift_in_cm⁻¹": 747}, "notes_on_the_results": {"notes": ["Electronic permittivity ε∞, with the ions held: 3.70 along b, and from 3.73 to 4.72 in the plane of a and c, with a mean of 4.05. Well below the gap and above the vibrations, the mean gives a refractive index of 2.013, and the birefringence is 0.250.", "Born charges in e, as means over directions, with their range over an element's sites: Ba +2.79, Te +3.93 to +4.00, O −2.59 to −1.65.", "Static permittivity, with the ions free and the cell held: 10.4 along b, and from 12.6 to 35.6 in the plane of a and c, with a mean of 19.5. Of the 15.5 that the ions add to the mean, 3.16 comes from the vibration at 85 cm⁻¹ (kinetic energy 67% Te, 22% O and 11% Ba), 2.67 from that at 229 cm⁻¹ (82% O and 18% Te) and 1.49 from that at 56 cm⁻¹ (43% Te, 37% Ba and 20% O). The lowest vibration that adds 0.1 or more is at 33 cm⁻¹ (74% Te and 19% O), and adds 0.18. The polar vibrations' mean frequency, weighted by what each adds and taken over inverse squares, is 93 cm⁻¹.", "Optical vibrations at Γ, without the longitudinal shift, run from 19 to 746 cm⁻¹, and number 165. The lowest one's kinetic energy is 73% Te and 19% O, and the highest one's 89% O and 11% Te. With the field that a long polar wave brings, the highest frequency in any direction is 747 cm⁻¹.", "The lowest frequency is too near zero to tell whether the crystal would distort, since for such a vibration a real one under 20 cm⁻¹ can't be told from an imaginary one."], "on_the_method": {"caveats": ["The lowest frequency is too near zero to tell whether the crystal would distort, since for such a vibration a real one under 20 cm⁻¹ can't be told from an imaginary one."]}}, "run_times": {"this_calculation": ["Our DFT code, revPBE DFPT Γ-point phonons, permittivity and Born charges with their ground state (56 atoms, 12 k-points, further k-points of its own for the field's response): 5.8 min on 16 vCPUs (AMD EPYC)."]}}